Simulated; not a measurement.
{"formula": "MnRu6Al5", "space_group": "Cmmm", "property": "orbital make-up of the electronic states", "method": {"name": "r²SCAN, with Löwdin's projections of the states", "program": "our DFT code", "known_error": "In our tests on 61 crystals, our DFT code and VASP agreed within 0.05 eV on a centre and 1 point on a share nine times in ten, but another choice of orbitals often changes a share by 10 to 60% of itself, and typically moves a centre by 0.1 eV, or by 0.3 for an early metal's d and 0.7 for a metal's p."}, "notes": ["Our DFT code projects the states on free atoms' orbitals, made orthogonal by Löwdin's method, and our own script averages over energy, so counts and shares are approximate.", "A shell's centre is the mean energy of the middle 80% of its filled states, over all its element's atoms, and its marks are the means around their 10% and 90% points. Its count includes its share of the bonds, so a formally empty shell has one too.", "Energies are from the Fermi level, and states are counted down to −12 eV, or −17 for Al 3p. A shell may have gaps between its marks, so its centre is a mean and needn't be a level. Weight in a distant band can pull a mark far out, and the centre too.", "Densities of states are of both spins, and are converged to about 5%, except beside narrow peaks and in dips. Those at the Fermi level are averaged over about 0.1 eV, so beside a steep edge they take in its tail.", "The rest of the states lies in shells that aren't named, such as most elements' outer s, or in no orbital, as between the atoms. Most metals' empty p shells aren't projected on, so their neighbours' counts and shares take in part of that weight.", "The remaining notes are on the crystal's structure and ground state.", "r²SCAN can give a metal moments that are too large, or that the real one lacks, and can choose the wrong order."], "values": {"filled_shells": {"Mn 3d": {"electrons_per_atom": 5.5, "centre_eV": -2.61, "lower_mark_eV": -4.5, "upper_mark_eV": -0.9}, "Ru 4d": {"electrons_per_atom": 7.6, "centre_eV": -2.23, "lower_mark_eV": -4.8, "upper_mark_eV": -0.5}, "Al 3p": {"electrons_per_atom": 2.0, "centre_eV": -3.61, "lower_mark_eV": -6.9, "upper_mark_eV": -0.9}}, "states_at_the_fermi_level_per_eV_per_atom": 0.67, "mean_states_per_eV_per_atom_in_ranges_from_the_fermi_level": {"−1.5 to 0 eV": 1.2, "−0.3 to 0 eV": 0.79, "0 to 0.3 eV": 0.52, "0 to 1.5 eV": 0.34}, "shares_at_the_fermi_level_percent": {"Ru 4d": 80, "Al 3p": 10, "Mn 3d": 4, "the rest": 6}, "states_at_the_fermi_level_per_eV_per_atom_of_its_element": {"Mn 3d": 0.35, "Ru 4d": 1.07, "Al 3p": 0.16}}, "structure": {"cell": {"a": 4.211, "b": 12.643, "c": 5.963}, "sites": [["Mn", "2a", 0, 0, 0], ["Ru", "4l", 0, 0.5, 0.248], ["Ru", "8n", 0, 0.166, 0.2502], ["Al", "2d", 0, 0, 0.5], ["Al", "4i", 0, 0.3336, 0], ["Al", "4j", 0, 0.3347, 0.5]], "relaxed_in": "r²SCAN", "starting_structure": "a calculated one from the Alexandria database"}, "ground_state": {"method": "r²SCAN", "program": "our DFT code", "energy_above_hull_meV_per_atom": 3, "magnetic_order": "antiferromagnetic"}, "notes_on_the_results": {"notes": ["Within 1.5 eV of the Fermi level the density of states, per eV and atom and averaged over about 0.1 eV, is highest (1.61) at −1.00 eV. It stays above half of that from −2.18 to −0.18 eV, which reaches beyond those 1.5 eV. Within 1.5 eV of the Fermi level it is lowest (0.16) at +1.45 eV."]}, "run_times": {"this_property": ["Our DFT code, r²SCAN single point with density of states (24 atoms, 180 k-points, 1,089-point k-mesh for the density of states, spin-polarised): 2.6 min on 16 vCPUs (AMD EPYC)."]}}